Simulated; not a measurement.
{"formula": "SrBi3CuS6", "space_group": "Pmc2_1", "property": "lattice thermal conductivity", "of": {"temperature_K": 600}, "method": {"name": "the phonons' Boltzmann equation with three-phonon, four-phonon and isotope scattering, and wave-like tunnelling between branches, on forces from r²SCAN", "program": "The DFT code, phono3py 4.13 and FourPhonon 1.3, with our own scripts for the force constants", "known_error": "In our tests near 300 K, some in PBEsol, crystals that were too anharmonic for this method or had imaginary modes came out at 0.3 to 4 times the measured value."}, "notes": ["The crystal is taken as perfectly ordered, and any mixing of its elements on one kind of site, as in a solid solution, would usually lower the conductivity, and greatly if their masses differ widely.", "An element's sites are numbered in the order in which the structure lists them.", "Wavevectors q are in the reciprocal axes of the conventional cell.", "The vibrations are calculated without spin–orbit coupling, which can shift them with such heavy atoms.", "The remaining notes are on the crystal's structure and ground state.", "The ground state's two gaps alone don't show whether spin–orbit coupling has inverted the bands.", "r²SCAN puts Cu's and Ag's filled d levels too high, so such a compound's gap is typically 0.6 to 1.1 eV too narrow, and can close.", "With spin–orbit coupling a gap in r²SCAN is usually too narrow, unless the bands are inverted, so it needn't be nearer the real one than the gap without."], "caution": "Some of these results are doubtful; see the notes after them.", "structure": {"cell": {"a": 4.016, "b": 11.135, "c": 11.792}, "sites": [["Sr", "2a", 0, 0.2476, 0], ["Bi", "2a", 0, 0.0758, 0.2981], ["Bi", "2b", 0.5, 0.2147, 0.6665], ["Bi", "2b", 0.5, 0.4356, 0.3346], ["Cu", "2a", 0, 0.4626, 0.5873], ["S", "2a", 0, 0.0534, 0.6059], ["S", "2a", 0, 0.3112, 0.4352], ["S", "2a", 0, 0.3741, 0.7634], ["S", "2b", 0.5, 0.1068, 0.8624], ["S", "2b", 0.5, 0.2014, 0.1964], ["S", "2b", 0.5, 0.4474, 0.031]], "relaxed_in": "r²SCAN", "starting_structure": "a guess, made by putting other elements into another crystal's structure, and relaxing or resizing it with learned potentials"}, "values": {"conductivity_W_per_m_K": null}, "ground_state": {"method": "r²SCAN", "program": "dft", "energy_above_hull_meV_per_atom": 2, "magnetic_order": "none"}, "notes_on_the_results": {"notes": ["The conductivity isn't settled, since at 600 K the calculated widths of its phonons are on average 18.2% of their frequencies, counting none as over 100%, and we trust this perturbation theory only up to 8%. The fitted force constants give no imaginary phonon.", "The solution itself came to 0.59 W/(m K), as a mean over directions. That and the figures below may be far off, and count as no values. In our tests, crystals that were too anharmonic mostly came out at 0.4 to 0.9 times their measured conductivities, but CuI at 4 times. The force constants were fitted to the forces in 70 randomly displaced supercells, with Born charges found by perturbation theory with r²SCAN.", "By direction, the solution came to 0.82 W/(m K) along a, 0.56 along b and 0.39 along c.", "The heat capacity is 1.70 MJ/(m³ K). In displacements as large as classical thermal motion's, the cubic forces are 29% of the harmonic ones. The strongest bonds set that figure, which says little of a loosely held atom. Over all the modes, most of which carry little heat, the phonons' widths are on average 18.2% of their frequencies. Four-phonon collisions make 28% of the scattering of those that carry the heat.", "Half of the heat is carried by phonons below 24 cm⁻¹, and nine tenths below 85, in a spectrum that reaches 299. Half is carried by free paths of over 7.6 nm, in modes that hold 0.40% of the heat capacity. Half is carried by phonons that are faster than 1.6 km/s, and half by those that live longer than 5.1 ps. These medians follow whichever modes still carry the heat, so more scattering can raise them. Those figures are of the mean over directions. In the worst one, half of the heat is carried by modes that hold 0.08% of the heat capacity, and the carriers' velocities have a median component that way of 1.4 km/s, and their lifetimes a median of 9.0 ps. In the best, those are 0.70%, 1.3 km/s and 2.2 ps.", "By frequency, in steps of 20 cm⁻¹ from zero, the shares of the heat are 42, 31, 11, 5, 3, 2 and 1%, with 5% above 140. By branch, counted from the lowest at each wavevector, the first 6 carry 31, 19, 15, 3, 4 and 3%, and the other 60 together 26%.", "These are the 8 modes with the largest shares of the heat on this mesh of 275 wavevectors, each with its number of equivalent wavevectors, its frequency, speed and lifetime, and their joint share: branch 2 at q = (0, 0, 1/5), ×2, 12 cm⁻¹, 1.9 km/s, 30 ps, 4.1%; branch 1 at q = (1/11, 1/5, 1/5), ×8, 18 cm⁻¹, 1.8 km/s, 7.7 ps, 3.8%; branch 1 at q = (0, 1/5, 0), ×2, 12 cm⁻¹, 2.0 km/s, 22 ps, 3.6%; branch 3 at q = (0, 0, 1/5), ×2, 15 cm⁻¹, 2.6 km/s, 14 ps, 3.6%; branch 3 at q = (1/11, 0, 0), ×2, 29 cm⁻¹, 3.3 km/s, 5.8 ps, 3.4%; branch 1 at q = (1/11, 0, 0), ×2, 12 cm⁻¹, 1.9 km/s, 16 ps, 3.2%; branch 1 at q = (1/11, 0, 1/5), ×4, 17 cm⁻¹, 1.8 km/s, 10 ps, 3.0%; branch 3 at q = (0, 1/5, 0), ×2, 19 cm⁻¹, 3.0 km/s, 7.4 ps, 2.8%. The modes nearest Γ also stand for the longer waves that the mesh misses, so their shares, and those of the lowest frequencies, depend on the mesh. The four-phonon rates are sampled at random, so the lifetime and share of a mode that is scattered mostly that way can be far off.", "It would be 18% higher without four-phonon scattering, the same with one isotope of each element, and the same by relaxation times, which treat every collision as resisting the flow. Tunnelling between modes gives 61% of it, or 0.36 W/(m K), which is left out of the shares of the heat above. Our own correction for the longest sound waves, which phono3py's mesh samples poorly, gives 7% of the conductivity. In grains of 100 nm, whose walls scatter every phonon, it is 0.56 W/(m K), or 95% as much. That includes 0.36 W/(m K) of tunnelling, which was calculated again with the walls' scattering added to the modes' widths. Of the heat in those grains, tunnelling aside, half is carried below 28 cm⁻¹ and nine tenths below 94, and the lowest three branches carry 60%. With tunnelling, the conductivity within such a grain is 0.79 W/(m K) along a, 0.53 along b and 0.36 along c. Tunnelling isn't calculated again for the mean values without four-phonon scattering and with one isotope of each element, but is held at 0.36 W/(m K).", "By the fitted force constants, the lowest optical mode at Γ is 26 cm⁻¹, moving the atoms mostly along a, with 89% of its kinetic energy on Bi (54% on Bi2 and 21% on Bi3); and the lowest mode of the waves that double the cell, at q = (0, 0, 1/2), is 20 cm⁻¹, moving the atoms mostly along a, with 78% of its kinetic energy on Bi (37% on Bi2 and 23% on Bi3) and 13% on S. Under 40 cm⁻¹ the fit can be off by tens of cm⁻¹, and can hide a weak instability. A mode can be low because its atoms are heavy, so these shares needn't show which atom is held most loosely.", "At 600 K its phonons are strongly damped. Heat then also shifts their frequencies, which is left out, and can change the value by a third or more.", "A separate calculation of its harmonic spectrum, by frozen waves, found no imaginary mode at its own wavevectors."]}, "run_times": {"this_property": ["Drawing of randomly displaced supercells: 2 s on 4 vCPUs (AMD EPYC).", "r²SCAN single point, 74 runs: from 11 s (88 atoms, 4 k-points) to 55 s (110 atoms, 2×2×2 k-mesh) on 16 vCPUs, summing to 31 min.", "r²SCAN DFPT permittivity and Born charges with their ground state (22 atoms, 60 k-points, 350-point k-mesh for the density and further k-points of its own for the field's response): 6.0 min on 16 vCPUs (Intel Xeon).", "phono3py and FourPhonon, phonon Boltzmann transport with three-phonon scattering and randomly sampled four-phonon processes, after a fit of force constants to given forces (22 atoms, 275 three-phonon q-points): 5.5 min on 16 vCPUs (AMD EPYC).", "Together these used 11 vCPU-hours."]}}